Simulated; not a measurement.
{"formula": "AgPS", "space_group": "Pnma", "property": "point defect", "of": {"defect": "S vacancy"}, "method": {"name": "HSE06 supercell at one k-point, with the atoms held where r²SCAN left them after a search in PBEsol, and corrected for its size", "program": "VASP 6.6.1, with our DFT code for the band gap and the permittivities, and pydefect 0.10.1 for the correction", "known_error": "Seven anion vacancies' levels were 0.5 eV from measured ones on average."}, "notes": ["Charges from +2 to −2 were calculated, in a supercell of 72 atoms whose images lie 11.8 Å apart. There, at one mean-value k-point, away from Γ, VASP relaxed 14 defect structures with PBEsol, and then, with r²SCAN, the best at each charge that the defect held. A relaxation stops, often at its first step in the second functional, once it is predicted to gain under 4 meV more in the first or 8 meV in the second, and that gain is counted. One that runs out of steps may have up to 50 meV left. The size correction (after Kumagai and Oba) uses a static permittivity of 9.6 to 10.6 by axis, from our DFT code's perturbation theory with r²SCAN. That functional gives this crystal a direct gap of only 0.49 eV, so the permittivity is a rough one, from a coarse k-mesh that avoids the points of high symmetry.", "The remaining notes are on the crystal's structure and ground state.", "r²SCAN puts Cu's and Ag's filled d levels too high, so such a compound's gap is typically 0.6 to 1.1 eV too narrow, and can close."], "values": {"host_band_gap_eV": 0.89, "stable_charges": [0], "transition_levels": []}, "structure": {"cell": {"a": 11.992, "b": 3.541, "c": 5.878}, "sites": [["Ag", "4c", 0.1468, 0.25, 0.0913], ["P", "4c", 0.0013, 0.25, 0.3739], ["S", "4c", 0.3428, 0.25, 0.2666]], "relaxed_in": "r²SCAN", "starting_structure": "a calculated one from the Alexandria database"}, "ground_state": {"method": "r²SCAN", "program": "our DFT code", "energy_above_hull_meV_per_atom": 35, "magnetic_order": "none"}, "notes_on_the_results": {"notes": ["VASP then ran HSE06 on two of the defect's structures and on the perfect cell, with the atoms held. Those are the states that were stable in r²SCAN or might become so, and the hybrid hasn't tested any other charge. The valence-band top is the perfect cell's highest level, moved by r²SCAN's step from its k-point to the true top, and the gap of 0.9 eV is HSE06's by our DFT code.", "The defect is neutral at every Fermi level, with no level found in the gap. No positive state was found to be stable in the gap. No negative state was found to be stable in the gap (though the crossing (0/−1) lies only 0.37 eV inside the conduction band).", "Counting from the valence-band top, the study from r²SCAN's energies, in the same gap, has no level in the gap.", "At a charge of 0, its nearest P (at first 2.07 Å away) moves about 0.2 Å inwards."]}, "run_times": {"this_property": ["Our DFT code, r²SCAN single point (12 atoms, 48 k-points): 8 s on 4 vCPUs (AMD EPYC).", "Our DFT code, HSE06 single point with band energies (12 atoms, 64 k-points, bands at 1 k-point): 65 s on 16 vCPUs (AMD EPYC).", "Our DFT code, HSE06 single point (12 atoms, 64 k-points): 46 s on 16 vCPUs (AMD EPYC).", "Our DFT code, r²SCAN single point with band energies (12 atoms, 120 k-points, bands at 4 k-points): 10 s on 4 vCPUs (AMD EPYC).", "Our DFT code, r²SCAN DFPT permittivity and Born charges with their ground state (12 atoms, 30 k-points): 1.8 min on 16 vCPUs (AMD EPYC).", "Our DFT code, r²SCAN DFPT Γ-point phonons with their ground state (12 atoms, 30 k-points): 6.3 min on 16 vCPUs (AMD EPYC).", "pydefect, finite-size charge corrections, 14 runs: 2 to 3 s each on 4 vCPUs, summing to 29 s.", "Its runs, timed or not, include those on the perfect crystal, and the semilocal search for the defect's structures."]}}